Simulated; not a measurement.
{"formula": "Nb5Ru6Ga", "space_group": "C2/m", "property": "orbital make-up of the electronic states", "method": {"name": "r²SCAN, with Löwdin's projections of the states", "program": "our DFT code", "known_error": "In our tests on 61 crystals, our DFT code and VASP agreed within 0.05 eV on a centre and 1 point on a share nine times in ten, but another choice of orbitals often changes a share by 10 to 60% of itself, and typically moves a centre by 0.1 eV, or by 0.3 for an early metal's d and 0.7 for a metal's p."}, "notes": ["Our DFT code projects the states on free atoms' orbitals, made orthogonal by Löwdin's method, and our own script averages over energy, so counts and shares are approximate.", "A shell's centre is the mean energy of the middle 80% of its filled states, over all its element's atoms, and its marks are the means around their 10% and 90% points. Its count includes its share of the bonds, so a formally empty shell has one too.", "Energies are from the Fermi level, and states are counted down to −12 eV, or −17 for Nb 4d, Ga 4s and Ga 4p. A shell may have gaps between its marks, so its centre is a mean and needn't be a level. Weight in a distant band can pull a mark far out, and the centre too.", "Densities of states are of both spins, and are converged to about 5%, except beside narrow peaks and in dips. Those at the Fermi level are averaged over about 0.1 eV, so beside a steep edge they take in its tail.", "The rest of the states lies in shells that aren't named, such as most elements' outer s, or in no orbital, as between the atoms. Most metals' empty p shells aren't projected on, so their neighbours' counts and shares take in part of that weight."], "values": {"filled_shells": {"Nb 4d": {"electrons_per_atom": 4.0, "centre_eV": -3.17, "lower_mark_eV": -5.1, "upper_mark_eV": -0.7}, "Ru 4d": {"electrons_per_atom": 7.3, "centre_eV": -3.05, "lower_mark_eV": -4.9, "upper_mark_eV": -1.2}, "Ga 4s": {"electrons_per_atom": 1.1, "centre_eV": -7.73, "lower_mark_eV": -8.8, "upper_mark_eV": -2.4}, "Ga 4p": {"electrons_per_atom": 2.3, "centre_eV": -3.91, "lower_mark_eV": -5.7, "upper_mark_eV": -1.1}}, "states_at_the_fermi_level_per_eV_per_atom": 0.72, "mean_states_per_eV_per_atom_in_ranges_from_the_fermi_level": {"−1.5 to 0 eV": 0.66, "−0.3 to 0 eV": 0.71, "0 to 0.3 eV": 0.71, "0 to 1.5 eV": 1.02}, "shares_at_the_fermi_level_percent": {"Nb 4d": 49, "Ru 4d": 39, "Ga 4p": 3, "the rest": 9}, "states_at_the_fermi_level_per_eV_per_atom_of_its_element": {"Nb 4d": 0.84, "Ru 4d": 0.57, "Ga 4s": 0.035, "Ga 4p": 0.22}}, "structure": {"cell": {"a": 14.095, "b": 6.095, "c": 4.449, "beta": 104.96}, "sites": [["Nb", "2a", 0, 0, 0], ["Nb", "4i", 0.1731, 0, 0.6491], ["Nb", "4i", 0.3351, 0, 0.3519], ["Ru", "4h", 0, 0.2486, 0.5], ["Ru", "8j", 0.1582, 0.2505, 0.1333], ["Ga", "2b", 0, 0.5, 0]], "relaxed_in": "r²SCAN", "starting_structure": "a calculated one from the Alexandria database"}, "ground_state": {"method": "r²SCAN", "program": "our DFT code", "energy_above_hull_meV_per_atom": 60, "magnetic_order": "none"}, "notes_on_the_results": {"notes": ["Within 1.5 eV of the Fermi level the density of states, per eV and atom and averaged over about 0.1 eV, is highest (1.54) at +1.05 eV. Within 1.5 eV of the Fermi level it is lowest (0.39) at −0.55 eV."]}, "run_times": {"this_property": ["Our DFT code, r²SCAN single point with density of states (12 atoms, 392 k-points, 2,160-point k-mesh for the density of states): 53 s on 16 vCPUs (AMD EPYC)."]}}